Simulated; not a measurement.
{"case": "S in place of P at the interface of TiN(001) on InP(001)", "method": "The results below are calculated by density functional theory, and not measured. Each follows the name of its functional. The learned potential PET-MAD relaxed 66 starting structures. From its lowest, undistorted sites and displacements of the best, r²SCAN in our DFT code (PAW, 500 eV, Gaussian smearing of 0.1 eV) relaxed 15 to 0.02 eV/Å on a shifted 3×3 k-mesh, and gave the listed sites' values on 5×5. The slab has a dipole correction. Its two ends are held, at the distance that PET-MAD's relaxation or else the clean cell gave, unless r²SCAN's stress across it was over 0.3 GPa and so reset that. HSE06, also in our DFT code, ran on the whole cell at r²SCAN's structures. Its value is its difference from r²SCAN on 2×2, added to r²SCAN's. Taking that on 2×2 with another shift instead moves the energies and shifts that are given by up to 0.11 eV. For 3 of HSE06's sites our DFT code warned that a state with a gap or unpaired electrons might lie lower, which wasn't pursued. Band edges are the bulk crystal's in the same functional, placed in the cell by the potential at its atoms. For the lower density, only each region's lowest site, and any undistorted rival of a distorted one, were relaxed again by r²SCAN in a wider cell, with spin where they had it and values on 3×3. The meshes leave a change of under about 0.03 eV between the densities unresolved. A site has spin only where a moment is given. Nothing has spin–orbit coupling.", "check_against_measurements": "Too few measurements were found to check this method on compounds: r²SCAN missed 5 measured shifts of the barrier, all but one by hydrogen at an unknown density, by 0.06 eV (root mean square), against 0.14 eV for guessing no change. At contacts on Si and Ge the same method failed its checks of both segregation energies and shifts. No measurement tested a segregation or partition energy at a contact on a compound, which site is lowest, the barriers themselves, or any value in HSE06 or at the lower density.", "numerical_checks": "In 24 cases at contacts, r²SCAN single points in VASP came within 0.08 eV of our DFT code's for one segregation energy each and any shift, and a finer k-mesh moved those by up to 0.04 eV. A longer search found no lower site for that energy but for a form of Se in Si that only a dense sheet can take. A slab thinner by a fifth moved four dopants' energies at one contact by up to 0.07 eV from the semiconductor's interior and 0.13 eV from the metal's.", "limits": "This is one ordered interface at 0 K, with one dopant atom in each cell. It has no steps, dislocations, vacancies, clusters or second phases, which can dominate a real sample, and nothing tests whether so much of the dopant would dissolve.", "interface": "Calculated figures here are r²SCAN's, unless another method is named. TiN (rock salt, space group Fm-3m, with a = 4.23 Å before straining) is laid with its (001) face on InP(001), and its [1 0 0] direction along the semiconductor's [1 1 0]. The semiconductor has r²SCAN's own lattice, and the contact is strained to fit it, by −1.3% both along that direction and across it. That leaves it under a mean compression of 6.7 GPa, which a relaxed film lacks. That stress raises a dopant's energy inside the contact by about 0.21 eV for each 5 Å³ that it adds, and does the opposite for one that shrinks the crystal. This orientation was picked because it fits a small cell, and needn't be the one in which a real film grows. The InP ends in a plane of 4 P, with 2 bonds between those atoms. The next plane has 8 Ti and 8 N, and the one over it 8 Ti and 8 N. The bonds from the semiconductor to the contact, up to 1.2 times the sum of the covalent radii, are 4 P–Ti of 2.72 Å. The slab has 30 Å of the semiconductor under 15 Å of the contact. The contact's far face is held on the strained crystal's sites, and is bare. Hydrogen closes 6 of the 8 bonds of the semiconductor's far face, and lone pairs fill the rest. The learned potential PET-MAD searched over where each crystal ends and how the two lie, and r²SCAN relaxed 3 of its lowest structures. The lowest of those was taken, with chemical potentials in the middle of their range. Short anneals with that potential then found no lower arrangement of the same atoms. The search may have missed a lower structure, and kept only abrupt ones, so any mixing or further reaction of the two crystals is left out. The structure wasn't compared with a measured one.", "definitions": "The segregation energy is that of the cell with S on the lowest site found at the interface, less that with it on the lowest found in one side's interior, both in place of P. It is negative where the dopant prefers the interface, which reaches from about 4.6 Å under the boundary to 4.5 Å over it. The boundary is the height at which InP, below, meets TiN. The energies in sites count from that lowest site at the interface. Every cell is neutral and has one dopant, so in an interior too the dopants form a sheet. Its carriers can pass to the other side, 1 to 2 nm away, so that reference isn't a bulk crystal's at a set Fermi level. The shift is the doped cell's barrier for electrons less the clean cell's, from the electrostatic potential at the deep atoms of each side, so that it includes any band bending in the first 1 to 2 nm. The barrier for holes changes by as much the other way. A barrier lies between the Fermi level and a band edge of bulk InP, and is negative where the Fermi level is in that band. It wasn't tried in place of In, Ti or N or as an interstitial, where it may lie lower.", "warnings": ["HSE06 had a coarse k-mesh here, on which other contacts' shifts were up to about 0.1 eV off.", "Some of these results are doubtful; see the notes after them."], "dopant_density_in_1e14_per_cm2": 1.43, "segregation_energy_eV": {"from the interior of InP": {"r2SCAN": -1.35, "HSE06": -1.44}}, "electron_barrier_shift_eV": {"r2SCAN": 0.2, "HSE06": 0.22}, "lowest_site_at_the_interface": {"relaxed_in": "r2SCAN", "place": "the first atomic layer of InP", "sort": "in place of P", "height_over_the_boundary_A": -1.3, "neighbours": "1 Ti at 2.49 Å and 2 In at 2.55 Å", "replaces_atom": 75, "moved_off_that_site_A": 1.0, "largest_move_of_another_atom_A": 0.8}, "barriers_eV": {"r2SCAN": {"clean": {"for electrons": 0.03, "for holes": 1.0}, "doped": {"for electrons": 0.23, "for holes": 0.8}}, "HSE06": {"clean": {"for electrons": 0.01, "for holes": 1.34}, "doped": {"for electrons": 0.23, "for holes": 1.12}}}, "at_a_lower_density_in_r2SCAN": {"dopant_density_in_1e14_per_cm2": 0.72, "segregation_energy_eV": {"from the interior of InP": -1.21}, "electron_barrier_shift_eV": 0.14, "neighbours_at_the_interface": "1 Ti at 2.51 Å and 2 In at 2.54 Å"}, "sites": [{"relaxed_in": "r2SCAN", "place": "the interior of InP", "sort": "in place of P", "height_over_the_boundary_A": -16.0, "neighbours": "4 In at 2.63 Å", "replaces_atom": 38, "counts_as_the_interface": false, "energy_eV": {"r2SCAN": 1.35, "HSE06": 1.44}, "raises_the_upper_ends_levels_against_the_lowers_by_eV": {"r2SCAN": 0.71}}, {"relaxed_in": "r2SCAN", "place": "the seventh atomic layer of InP", "sort": "in place of P", "height_over_the_boundary_A": -10.1, "neighbours": "4 In at 2.62 to 2.64 Å", "replaces_atom": 42, "counts_as_the_interface": false, "energy_eV": {"r2SCAN": 1.23}, "raises_the_upper_ends_levels_against_the_lowers_by_eV": {"r2SCAN": 0.62}}, {"relaxed_in": "r2SCAN", "place": "the third atomic layer of InP", "sort": "in place of P", "height_over_the_boundary_A": -4.4, "neighbours": "4 In at 2.57 to 2.66 Å", "replaces_atom": 73, "counts_as_the_interface": true, "energy_eV": {"r2SCAN": 0.77, "HSE06": 0.82}, "electron_barrier_shift_eV": {"r2SCAN": -0.4, "HSE06": -0.4}}, {"relaxed_in": "r2SCAN", "place": "the third atomic layer of InP", "sort": "in place of P", "height_over_the_boundary_A": -4.0, "neighbours": "4 In at 2.67 to 2.73 Å", "replaces_atom": 83, "counts_as_the_interface": true, "energy_eV": {"r2SCAN": 1.2}, "electron_barrier_shift_eV": {"r2SCAN": -0.29}}, {"relaxed_in": "r2SCAN", "place": "the first atomic layer of InP", "sort": "in place of P", "height_over_the_boundary_A": -1.3, "neighbours": "1 Ti at 2.49 Å and 2 In at 2.55 Å", "replaces_atom": 75, "moved_off_that_site_A": 1.0, "largest_move_of_another_atom_A": 0.8, "counts_as_the_interface": true, "energy_eV": {"r2SCAN": 0.0, "HSE06": 0.0}, "electron_barrier_shift_eV": {"r2SCAN": 0.2, "HSE06": 0.22}}], "change_in_an_electrons_potential_energy": {"about": "In r²SCAN, with the dopant on that lowest site: the median over the other atoms in slices of 4 Å, against the deep atoms of InP.", "height_over_the_boundary_A": [-30, -26, -22, -18, -14, -10, -6, -2, 2, 7, 11, 14, 16], "eV": [0.0, 0.0, 0.0, 0.0, 0.0, 0.0, -0.01, 0.07, -0.19, -0.2, -0.2, -0.2, -0.2]}, "structures": {"about": "Cartesian positions in Å, both relaxed in r²SCAN. The doped one has the lowest site at the interface, and began from PET-MAD's relaxed structure. Atoms count from 1.", "cell": [[8.3535, 0.0, 0.0], [0.0, 8.3535, 0.0], [0.0, 0.0, 65.8596]], "boundary_z": 40.65, "held_atoms": [1, 2, 8, 9, 15, 16, 22, 23, 29, 30, 31, 32, 33, 34, 145, 146, 147, 148, 155, 156, 157, 158, 165, 166, 167, 168, 175, 176, 177, 178, 185, 186, 187, 188, 195, 196, 197, 198, 205, 206, 207, 208, 215, 216, 217, 218], "clean": ["P 4.174 6.381 10.117", "In 6.075 2.079 11.393", "P 6.262 4.171 12.862", "In 8.351 0.025 14.343", "P 8.351 2.088 15.839", "In 2.075 6.264 17.294", "P 2.087 -0.002 18.771", "P 4.174 1.963 9.732", "In 6.450 6.255 11.393", "P 6.265 8.347 12.862", "In 8.351 4.152 14.342", "P 8.351 6.265 15.800", "In 2.099 2.087 17.294", "P 2.087 4.175 18.771", "P 8.352 6.139 9.732", "In 2.273 2.078 11.394", "P 2.088 4.170 12.864", "In 4.176 8.329 14.342", "P 4.177 2.088 15.800", "In 6.276 6.264 17.299", "P 6.264 -0.002 18.777", "P 8.351 2.204 10.117", "In 1.899 6.255 11.394", "P 2.085 8.347 12.864", "In 4.176 4.201 14.343", "P 4.177 6.265 15.839", "In 6.251 2.087 17.299", "P 6.264 4.175 18.777", "H 4.173 7.612 9.420", "H 4.173 5.519 9.000", "H 4.173 3.367 9.510", "H 8.352 7.543 9.510", "H 8.351 3.434 9.419", "H 8.352 1.342 9.001", "In 4.173 4.178 20.251", "P 4.170 6.263 21.732", "In 6.263 2.085 23.196", "P 6.265 4.173 24.669", "In 8.339 8.350 26.161", "P 8.329 2.084 27.639", "In 2.089 6.260 29.069", "P 2.089 8.348 30.529", "In 4.115 4.171 32.071", "In 4.173 8.348 20.251", "P 4.170 2.086 21.726", "In 6.266 6.262 23.196", "P 6.265 8.350 24.669", "In 8.339 4.172 26.162", "P 8.329 6.261 27.639", "In 2.089 2.083 29.069", "P 2.089 4.172 30.529", "In 4.114 8.348 32.071", "In 0.002 4.171 20.251", "P 0.005 6.263 21.726", "In 2.090 2.085 23.217", "P 2.088 4.173 24.699", "In 4.191 8.349 26.162", "P 4.203 2.084 27.639", "In 6.266 6.260 29.163", "P 6.266 8.348 30.659", "In 0.064 4.171 32.071", "In 0.002 0.001 20.252", "P 0.005 2.086 21.732", "In 2.086 6.262 23.217", "P 2.088 8.350 24.699", "In 4.191 4.173 26.162", "P 4.203 6.261 27.639", "In 6.266 2.083 29.163", "P 6.266 4.172 30.659", "In 0.064 8.348 32.071", "P 4.071 6.259 33.548", "In 6.266 2.082 34.821", "P 6.267 4.170 36.215", "In 8.111 8.346 37.955", "P 7.418 2.081 39.346", "P 4.071 2.082 33.548", "In 6.266 6.258 34.821", "P 6.267 8.347 36.215", "In 8.111 4.169 37.955", "P 7.418 6.257 39.346", "P 0.109 6.259 33.548", "In 2.090 2.082 35.213", "P 2.090 4.170 36.780", "In 4.423 8.346 37.955", "P 5.118 2.081 39.346", "P 0.109 2.082 33.548", "In 2.090 6.259 35.214", "P 2.090 8.347 36.780", "In 4.423 4.169 37.955", "P 5.118 6.258 39.346", "Ti 8.313 6.255 41.916", "N 4.185 4.167 41.947", "Ti 6.270 6.255 44.103", "N 2.093 4.167 44.050", "Ti 4.175 6.255 46.222", "N 0.006 4.167 46.224", "Ti 6.270 4.167 42.091", "N 2.093 2.079 41.885", "Ti 4.173 4.167 44.078", "N 0.007 2.078 44.064", "Ti 2.093 4.167 46.156", "N 6.270 2.078 46.239", "Ti 8.313 2.078 41.916", "N 4.185 8.344 41.947", "Ti 6.270 2.078 44.103", "N 2.093 8.344 44.050", "Ti 4.175 2.078 46.222", "N 0.006 8.343 46.224", "Ti 6.270 8.344 42.091", "N 2.093 6.255 41.885", "Ti 4.173 8.343 44.077", "N 0.007 6.255 44.064", "Ti 2.093 8.343 46.156", "N 6.270 6.255 46.239", "Ti 4.226 6.255 41.916", "N 0.002 4.167 41.947", "Ti 2.093 6.255 44.060", "N 6.270 4.167 44.089", "Ti 0.011 6.255 46.222", "N 4.181 4.167 46.224", "Ti 2.093 4.167 42.051", "N 6.270 2.078 42.070", "Ti 0.013 4.167 44.077", "N 4.179 2.078 44.064", "Ti 6.270 4.167 46.182", "N 2.093 2.078 46.213", "Ti 4.226 2.079 41.916", "N 0.002 8.344 41.947", "Ti 2.093 2.078 44.060", "N 6.270 8.343 44.089", "Ti 0.011 2.078 46.222", "N 4.181 8.343 46.224", "Ti 2.093 8.344 42.051", "N 6.270 6.255 42.070", "Ti 0.013 8.343 44.077", "N 4.179 6.255 44.064", "Ti 6.270 8.343 46.182", "N 2.093 6.255 46.213", "Ti 2.093 6.255 48.366", "N 6.270 4.166 48.328", "Ti 0.006 6.255 50.436", "N 4.181 4.166 50.484", "Ti 6.270 6.254 52.596", "N 2.093 4.166 52.601", "Ti 4.182 6.254 54.732", "N 0.005 4.166 54.732", "Ti 2.093 6.254 56.860", "N 6.270 4.166 56.860", "Ti 0.005 4.166 48.367", "N 4.180 2.078 48.330", "Ti 6.270 4.166 50.463", "N 2.093 2.078 50.483", "Ti 4.181 4.166 52.593", "N 0.005 2.078 52.595", "Ti 2.093 4.166 54.732", "N 6.270 2.078 54.732", "Ti 0.005 4.166 56.860", "N 4.181 2.078 56.860", "Ti 2.093 2.078 48.366", "N 6.270 8.343 48.328", "Ti 0.006 2.078 50.436", "N 4.181 8.343 50.484", "Ti 6.270 2.078 52.596", "N 2.093 8.343 52.601", "Ti 4.182 2.078 54.732", "N 0.005 8.343 54.732", "Ti 2.093 2.078 56.860", "N 6.270 8.343 56.860", "Ti 0.005 8.343 48.367", "N 4.180 6.255 48.330", "Ti 6.270 8.343 50.463", "N 2.093 6.255 50.483", "Ti 4.181 8.343 52.593", "N 0.005 6.255 52.595", "Ti 2.093 8.343 54.732", "N 6.270 6.254 54.732", "Ti 0.005 8.343 56.860", "N 4.181 6.254 56.860", "Ti 6.270 6.255 48.368", "N 2.093 4.166 48.315", "Ti 4.181 6.255 50.436", "N 0.005 4.166 50.484", "Ti 2.093 6.254 52.592", "N 6.270 4.166 52.600", "Ti 0.005 6.254 54.732", "N 4.182 4.166 54.732", "Ti 6.270 6.254 56.860", "N 2.093 4.166 56.860", "Ti 4.182 4.166 48.367", "N 0.006 2.078 48.330", "Ti 2.093 4.166 50.462", "N 6.270 2.078 50.488", "Ti 0.005 4.166 52.593", "N 4.181 2.078 52.595", "Ti 6.270 4.166 54.732", "N 2.093 2.078 54.732", "Ti 4.181 4.166 56.860", "N 0.005 2.078 56.860", "Ti 6.270 2.078 48.368", "N 2.093 8.343 48.315", "Ti 4.181 2.078 50.436", "N 0.005 8.343 50.484", "Ti 2.093 2.078 52.592", "N 6.270 8.343 52.600", "Ti 0.005 2.078 54.732", "N 4.182 8.343 54.732", "Ti 6.270 2.078 56.860", "N 2.093 8.343 56.860", "Ti 4.182 8.343 48.367", "N 0.006 6.255 48.330", "Ti 2.093 8.343 50.462", "N 6.270 6.255 50.488", "Ti 0.005 8.343 52.593", "N 4.181 6.255 52.595", "Ti 6.270 8.343 54.732", "N 2.093 6.254 54.732", "Ti 4.181 8.343 56.860", "N 0.005 6.254 56.860"], "doped": ["P 4.174 6.381 10.112", "In 6.075 2.079 11.389", "P 6.261 4.171 12.858", "In 8.350 0.025 14.337", "P 8.351 2.089 15.833", "In 2.074 6.264 17.288", "P 2.087 -0.001 18.764", "P 4.174 1.963 9.728", "In 6.450 6.255 11.388", "P 6.264 8.347 12.857", "In 8.351 4.153 14.337", "P 8.351 6.265 15.793", "In 2.099 2.087 17.288", "P 2.087 4.176 18.764", "P 8.352 6.139 9.728", "In 2.273 2.078 11.390", "P 2.088 4.170 12.859", "In 4.175 8.329 14.336", "P 4.176 2.088 15.793", "In 6.276 6.264 17.291", "P 6.263 -0.001 18.768", "P 8.351 2.204 10.113", "In 1.899 6.255 11.390", "P 2.084 8.347 12.859", "In 4.175 4.202 14.337", "P 4.175 6.265 15.833", "In 6.250 2.087 17.291", "P 6.263 4.175 18.768", "H 4.173 7.612 9.416", "H 4.173 5.519 8.996", "H 4.173 3.367 9.506", "H 8.352 7.543 9.506", "H 8.351 3.434 9.415", "H 8.352 1.342 8.997", "In 4.173 4.178 20.243", "P 4.172 6.263 21.723", "In 6.262 2.086 23.191", "P 6.264 4.174 24.665", "In 8.344 8.350 26.152", "P 8.340 2.085 27.629", "In 2.087 6.261 29.074", "P 2.089 8.346 30.545", "In 4.139 4.171 32.064", "In 4.173 8.349 20.243", "P 4.171 2.087 21.718", "In 6.265 6.263 23.191", "P 6.264 8.351 24.665", "In 8.344 4.174 26.152", "P 8.335 6.262 27.630", "In 2.089 2.085 29.081", "P 2.089 4.176 30.545", "In 4.139 8.350 32.064", "In 0.000 4.172 20.243", "P 0.001 6.263 21.716", "In 2.088 2.086 23.204", "P 2.086 4.175 24.682", "In 4.183 8.349 26.149", "P 4.186 2.085 27.623", "In 6.262 6.261 29.138", "P 6.260 8.358 30.617", "In 0.033 4.167 32.052", "In 0.000 0.002 20.243", "P 0.002 2.087 21.723", "In 2.084 6.263 23.202", "P 2.086 8.350 24.682", "In 4.183 4.175 26.149", "P 4.192 6.262 27.628", "In 6.260 2.085 29.122", "P 6.260 4.165 30.617", "In 0.033 8.354 32.052", "P 4.136 6.260 33.539", "In 6.268 2.083 34.844", "P 6.264 4.123 36.324", "In 8.215 8.312 37.945", "S 8.321 2.082 39.350", "P 4.087 2.084 33.545", "In 6.271 6.260 34.942", "P 6.263 8.396 36.324", "In 8.215 4.206 37.945", "P 7.415 6.259 39.364", "P 0.030 6.260 33.515", "In 2.084 2.083 35.187", "P 2.090 4.240 36.642", "In 4.325 8.341 37.975", "P 4.213 2.082 39.355", "P 0.088 2.083 33.537", "In 2.070 6.260 35.059", "P 2.090 8.279 36.643", "In 4.325 4.176 37.974", "P 5.121 6.259 39.356", "Ti 8.318 6.255 41.927", "N 4.189 4.155 41.957", "Ti 6.266 6.255 44.097", "N 2.098 4.170 44.055", "Ti 4.182 6.255 46.217", "N 0.009 4.166 46.225", "Ti 6.277 4.148 42.076", "N 2.090 2.079 41.999", "Ti 4.182 4.142 44.082", "N 0.009 2.079 44.057", "Ti 2.096 4.169 46.153", "N 6.273 2.078 46.229", "Ti 8.362 2.079 41.841", "N 4.189 8.357 41.957", "Ti 6.263 2.078 44.090", "N 2.098 8.341 44.055", "Ti 4.183 2.078 46.258", "N 0.009 8.344 46.225", "Ti 6.277 8.363 42.076", "N 2.104 6.256 41.882", "Ti 4.182 8.369 44.082", "N 0.012 6.255 44.059", "Ti 2.096 8.341 46.153", "N 6.273 6.255 46.235", "Ti 4.234 6.256 41.909", "N 0.009 4.161 41.941", "Ti 2.106 6.255 44.064", "N 6.275 4.165 44.074", "Ti 0.012 6.255 46.205", "N 4.185 4.165 46.225", "Ti 2.096 4.176 42.057", "N 6.279 2.079 42.010", "Ti 0.014 4.151 44.077", "N 4.186 2.079 44.088", "Ti 6.275 4.165 46.167", "N 2.099 2.078 46.221", "Ti 4.185 2.079 41.707", "N 0.009 8.350 41.941", "Ti 2.109 2.079 44.076", "N 6.275 8.346 44.074", "Ti 0.011 2.079 46.230", "N 4.185 8.345 46.225", "Ti 2.096 8.335 42.057", "N 6.272 6.255 42.071", "Ti 0.014 8.360 44.077", "N 4.183 6.255 44.057", "Ti 6.275 8.345 46.167", "N 2.097 6.255 46.215", "Ti 2.095 6.255 48.365", "N 6.273 4.166 48.325", "Ti 0.008 6.255 50.444", "N 4.184 4.167 50.482", "Ti 6.270 6.255 52.595", "N 2.094 4.167 52.603", "Ti 4.182 6.254 54.732", "N 0.005 4.166 54.732", "Ti 2.093 6.254 56.860", "N 6.270 4.166 56.860", "Ti 0.008 4.169 48.367", "N 4.185 2.078 48.347", "Ti 6.273 4.168 50.469", "N 2.095 2.078 50.483", "Ti 4.183 4.165 52.592", "N 0.006 2.078 52.596", "Ti 2.093 4.166 54.732", "N 6.270 2.078 54.732", "Ti 0.005 4.166 56.860", "N 4.181 2.078 56.860", "Ti 2.093 2.078 48.357", "N 6.273 8.344 48.325", "Ti 0.008 2.078 50.440", "N 4.184 8.343 50.482", "Ti 6.271 2.078 52.596", "N 2.094 8.342 52.603", "Ti 4.182 2.078 54.732", "N 0.005 8.343 54.732", "Ti 2.093 2.078 56.860", "N 6.270 8.343 56.860", "Ti 0.008 8.341 48.367", "N 4.183 6.255 48.332", "Ti 6.273 8.341 50.469", "N 2.095 6.255 50.481", "Ti 4.183 8.344 52.592", "N 0.006 6.255 52.596", "Ti 2.093 8.343 54.732", "N 6.270 6.254 54.732", "Ti 0.005 8.343 56.860", "N 4.181 6.254 56.860", "Ti 6.275 6.255 48.364", "N 2.097 4.166 48.318", "Ti 4.183 6.255 50.440", "N 0.007 4.167 50.480", "Ti 2.095 6.255 52.591", "N 6.271 4.167 52.603", "Ti 0.005 6.254 54.732", "N 4.182 4.166 54.732", "Ti 6.270 6.254 56.860", "N 2.093 4.166 56.860", "Ti 4.185 4.170 48.363", "N 0.008 2.078 48.335", "Ti 2.095 4.169 50.468", "N 6.272 2.078 50.484", "Ti 0.006 4.165 52.588", "N 4.183 2.078 52.596", "Ti 6.270 4.166 54.732", "N 2.093 2.078 54.732", "Ti 4.181 4.166 56.860", "N 0.005 2.078 56.860", "Ti 6.276 2.078 48.360", "N 2.097 8.344 48.318", "Ti 4.183 2.078 50.437", "N 0.007 8.343 50.481", "Ti 2.095 2.078 52.597", "N 6.271 8.343 52.603", "Ti 0.005 2.078 54.732", "N 4.182 8.343 54.732", "Ti 6.270 2.078 56.860", "N 2.093 8.343 56.860", "Ti 4.185 8.340 48.363", "N 0.009 6.255 48.330", "Ti 2.095 8.341 50.468", "N 6.272 6.255 50.485", "Ti 0.006 8.344 52.588", "N 4.183 6.255 52.596", "Ti 6.270 8.343 54.732", "N 2.093 6.254 54.732", "Ti 4.181 8.343 56.860", "N 0.005 6.254 56.860"]}, "notes_on_the_results": {"warnings": ["In r²SCAN the Fermi level of the clean cell lies at or past a band edge of InP. Carriers then limit the shift, which depends on the method's gap and the slab's thickness.", "In HSE06 the Fermi level of the clean cell lies at or past a band edge of InP. Carriers then limit the shift, which depends on the method's gap and the slab's thickness.", "In r²SCAN a site about halfway to the interior of InP differs from the like site there by −0.13 eV, so that reference depends on its depth or its neighbours."]}, "run_times": ["r²SCAN relaxation in our DFT code, 17 runs (218 atoms): 649 to 1,682 s each on 16 vCPUs (AMD EPYC).", "search of the dopant's sites with the learned potential PET-MAD (218 atoms): 248 s on 16 vCPUs (AMD EPYC).", "r²SCAN single point in our DFT code, 10 runs (218 atoms): 492 to 759 s each on 32 vCPUs (AMD EPYC).", "HSE06 single point in our DFT code, 8 runs (218 atoms): 345 to 701 s each on 32 vCPUs (AMD EPYC).", "r²SCAN single point in our DFT code, 8 runs (218 atoms): 211 to 315 s each on 16 vCPUs (AMD EPYC).", "r²SCAN relaxation in our DFT code, 4 runs (436 atoms): 880 to 1,524 s each on 32 vCPUs (AMD EPYC).", "r²SCAN single point in our DFT code, 4 runs (436 atoms): 557 to 1,215 s each on 60 vCPUs (AMD EPYC, Intel Xeon).", "run in our DFT code that needed a larger machine, 2 runs (436 atoms): 1,380 to 1,401 s each on 60 vCPUs (Intel Xeon).", "r²SCAN band edges of a bulk crystal in our DFT code, 2 runs (2 atoms): 6 to 7 s each on 16 vCPUs (AMD EPYC).", "HSE06 band edges of a bulk crystal in our DFT code (2 atoms): 11 s on 16 vCPUs (AMD EPYC)."]}